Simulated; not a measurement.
{"formula": "MgCrN2", "space_group": "P6_3/mmc", "property": "band gap and magnetic moments under pressure", "method": {"name": "r²SCAN, from cells of slightly less and more volume with the shape and atoms relaxed, at 0 K", "program": "dft", "known_error": "In our tests of r²SCAN on nine mostly stiff crystals without moments, the gap's dE/d ln V was on average 1.0 eV from the measured one and its dE/dP 7 meV per GPa, though a soft crystal's error per GPa can be many times that, and those tests say nothing of a magnet's slopes."}, "notes": ["The remaining notes are on the crystal's structure and ground state.", "A non-collinear magnetic order, of which none was calculated, may be lower.", "r²SCAN can choose the wrong magnetic order, or give one to a crystal that really has none."], "caution": "Some of these results are doubtful; see the notes after them.", "values": {"gap_slope_with_pressure_meV_per_GPa": -11.8, "gap_slope_with_log_volume_eV": 2.47, "least_direct_gap_slope_with_log_volume_eV": 0.7, "log_moment_slope_with_log_volume": 5.74, "hydrostatic_bulk_modulus_GPa": 210}, "structure": {"cell": {"a": 2.801, "c": 10.203}, "sites": [["Mg", "2a", 0, 0, 0], ["Cr", "2c", "1/3", "2/3", 0.25], ["N", "4f", "1/3", "2/3", 0.634]], "relaxed_in": "r²SCAN", "starting_structure": "a calculated one from the Open Quantum Materials Database"}, "ground_state": {"method": "r²SCAN", "program": "dft", "energy_above_hull_meV_per_atom": 54, "band_gap_eV": 0.34, "magnetic_order": "antiferromagnetic"}, "notes_on_the_results": {"notes": ["With 1% less and more volume (steps of 0.01 in ln V), and the shape and atoms relaxed, in the same magnetic order, the pressure changes by +2.14 and −2.06 GPa, which is a bulk modulus of 210 GPa. Each 1% of volume changes a by 0.36% and c by 0.27%.", "The r²SCAN gap changes by −25 meV when squeezed and by +24 meV when stretched, so dE/d ln V is 2.47 eV and dE/dP is −11.8 meV per GPa.", "The least direct gap changes by −7 meV when squeezed and by +7 meV when stretched, so its dE/d ln V is 0.70 eV and its dE/dP is −3.3 meV per GPa.", "The integral of the spin density's size, which is 0.32 μB per atom, changes by −5.88% when squeezed and by +5.59% when stretched, so d ln m/d ln V is 5.74.", "A slope of under 1 eV in the volume is within the method's error, so even its sign is unsure.", "The remaining notes are on the crystal's structure and ground state.", "Another structure of this formula, one built by analogy with a form of MgMnN₂, in space group C2/m, lies 19 meV per atom below the crystal.", "Without a U, the gap in r²SCAN of a compound with moments on an open d shell can be several times too narrow."]}, "run_times": {"this_property": ["r²SCAN relaxation in a fixed cell, 6 runs (32 atoms, 144 k-points, spin-polarised): from 24 s (1 step) to 44 s (5 steps) on 16 vCPUs (AMD EPYC), summing to 3.2 min.", "r²SCAN single point with band energies, 3 runs (32 atoms, 144 k-points, bands at 22 k-points, spin-polarised): 20 to 24 s each on 16 vCPUs (AMD EPYC), summing to 65 s.", "Together these used 68 vCPU-minutes."]}}